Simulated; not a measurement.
{"formula": "Sr3SeO6", "space_group": "P2_1/c", "property": "Seebeck coefficient against doping and temperature", "of": {"carriers": "electrons"}, "method": {"name": "Boltzmann equation at a constant relaxation time, on HSE06's bands with spin–orbit coupling, as our own script fitted them to its levels and r²SCAN's", "program": "The DFT code and BoltzTraP2 26.3.1", "known_error": "In our only tests with gaps over 1 eV in r²SCAN, on three oxides and TiCoSb, whose gaps reach 2.2 eV, it fell short of all 14 measured coefficients, typically by a third. Our checks add no k-points between the lines that a note describes, so a value can occasionally be off by several times what they show, above all where many bands cross near an edge, as in a supercell."}, "notes": ["Each mass is that of one parabolic band with as many electrons and the same conductivity or Seebeck coefficient.", "The values without an axis are for grains of all orientations side by side. In so low a symmetry the axes are the conductivity's principal ones, which are found anew at each doping and temperature.", "While one sign of carrier conducts, the coefficient depends on how the relaxation time changes with energy, and not on its length. The second set of values has scattering in proportion to the density of states, which in doped crystals missed measurements by more, nearly always falling short, and sometimes had the wrong sign.", "Doping only moves the Fermi level in the static crystal's bands, which is crude at 10²¹ per cm³. Phonon drag and polarons are left out, and whether the crystal can be so doped or so heated isn't calculated.", "The remaining notes are on the crystal's structure and ground state.", "The crystal lies 26 meV per atom above another structure of this formula, one built by analogy with a form of Sr₃WO₆, in space group Cc.", "The gap in r²SCAN is typically 20 to 30% too narrow, by our tests."], "values": {"net_doping_per_cm3": [1e+18, 1e+19, 1e+20, 1e+21], "seebeck_coefficient_microvolt_per_K": {"300 K": [-506, -310, -143, -55], "600 K": [-626, -429, -243, -101], "900 K": [-695, -497, -304, -135]}, "seebeck_coefficient_with_scattering_by_density_of_states_microvolt_per_K": {"300 K": [-446, -250, -76, -20], "600 K": [-538, -341, -155, -39], "900 K": [-602, -404, -213, -64]}, "seebeck_coefficient_by_axis_microvolt_per_K": {"best conducting": {"300 K": [-505, -309, -141, -53], "600 K": [-623, -426, -240, -99], "900 K": [-691, -494, -300, -136]}, "second": {"300 K": [-506, -311, -144, -56], "600 K": [-628, -430, -245, -103], "900 K": [-696, -499, -306, -133]}, "third": {"300 K": [-506, -311, -145, -56], "600 K": [-629, -432, -246, -102], "900 K": [-697, -499, -306, -136]}}, "conductivity_over_relaxation_time_1e18_per_ohm_m_s": {"300 K": [0.041, 0.41, 3.9, 32], "600 K": [0.037, 0.37, 3.6, 30], "900 K": [0.032, 0.32, 3.2, 27]}, "conductivity_over_relaxation_time_by_axis_1e18_per_ohm_m_s": {"best conducting": {"300 K": [0.044, 0.44, 4.3, 33], "600 K": [0.039, 0.39, 3.8, 31], "900 K": [0.034, 0.34, 3.3, 28]}, "second": {"300 K": [0.041, 0.41, 3.9, 33], "600 K": [0.037, 0.37, 3.6, 31], "900 K": [0.033, 0.33, 3.2, 28]}, "third": {"300 K": [0.038, 0.38, 3.6, 31], "600 K": [0.035, 0.34, 3.4, 29], "900 K": [0.031, 0.31, 3.0, 26]}}, "fermi_level_above_the_conduction_band_bottom_eV": {"300 K": [-0.08, -0.02, 0.06, 0.23], "600 K": [-0.23, -0.11, 0.02, 0.22], "900 K": [-0.42, -0.24, -0.05, 0.19]}, "conductivity_mass_in_electron_masses": {"300 K": [0.69, 0.69, 0.71, 0.88], "600 K": [0.76, 0.76, 0.79, 0.94], "900 K": [0.87, 0.87, 0.89, 1.0]}, "seebeck_mass_in_electron_masses": {"300 K": [1.1, 1.1, 1.2, 1.9], "600 K": [1.4, 1.4, 1.5, 1.8], "900 K": [1.6, 1.6, 1.6, 1.8]}, "highest_power_factor_over_relaxation_time_1e10_W_per_m_K2_s": {"300 K": 11, "600 K": 32, "900 K": 50}, "doping_at_that_power_factor_per_cm3": {"300 K": 5e+20, "600 K": 7e+20, "900 K": 8e+20}, "seebeck_coefficient_at_that_power_factor_microvolt_per_K": {"300 K": -79, "600 K": -124, "900 K": -153}, "with_a_coefficient_of_at_least_100_microvolt_per_K": {"highest_power_factor_over_relaxation_time_1e10_W_per_m_K2_s": {"300 K": 10}, "doping_at_that_power_factor_per_cm3": {"300 K": 3e+20}, "seebeck_coefficient_at_that_power_factor_microvolt_per_K": {"300 K": -100}}, "gap_of_these_bands_eV": 4.75}, "structure": {"cell": {"a": 5.78, "b": 5.84, "c": 9.974, "beta": 124.71}, "sites": [["Sr", "2a", 0, 0, 0], ["Sr", "4e", 0.26, 0.0369, 0.7506], ["Se", "2d", 0.5, 0, 0.5], ["O", "4e", 0.2116, 0.0236, 0.2869], ["O", "4e", 0.2881, 0.6816, 0.0368], ["O", "4e", 0.3694, 0.2494, 0.0452]], "relaxed_in": "r²SCAN", "starting_structure": "a calculated one from the Alexandria database"}, "ground_state": {"method": "r²SCAN", "program": "dft", "energy_above_hull_meV_per_atom": 26, "magnetic_order": "none"}, "notes_on_the_results": {"notes": ["The bands are r²SCAN's, corrected by a fit to HSE06's own levels at 38 k-points. Near the edges the fit misses a point that is left out of it by about 2 meV, on average.", "The bands have a gap of 4.75 eV, against a gap of 3.49 eV in r²SCAN with spin–orbit coupling.", "Within 0.3 eV of their bottom, the conduction bands have minima at Γ (one valley, shared by 2 bands) and at the zone-boundary point k = (0.5, 0.5, −0.5) (one valley, shared by 2 bands, 0.10 eV higher). Here k is in the reciprocal axes of the conventional cell. Valleys with a barrier of under 15 meV between them count as one. Where two bands cross, the interpolation can make the crossing look like a valley.", "The sums count the calculated bands' states within 1.2 eV of the band edges, with BoltzTraP2's limit on the Fermi function's argument (fd._FD_XMAX) set to 60. For the second set, our script finds the mean squared velocity at each energy in bins of 0.005 meV, on up to eight randomly shifted k-meshes.", "BoltzTraP2 interpolated the bands from 679 k-points that symmetry leaves distinct, and misses further points near the edges by about 1 meV. The crystal's lattice planes lie up to 8.2 Å apart, so each k-point near a band edge was put on a line of 12 across the zone, at right angles to those planes. As a check, the sums were repeated with lines of half as many, and with a Fourier series that is smoother from one line to the next, each time with other random shifts. That changes the given tables of Seebeck coefficients and conductivities by 1% or less, with a coefficient's size taken as at least 86 μV/K and at most 500.", "The highest power factor is sought among the dopings of 10¹⁷ to 10²¹ per cm³ that give the coefficient the carriers' own sign, and leave the Fermi level within 0.5 eV of the gap. At 300 K its coefficient is under 100 μV/K in size, so the carriers' own conduction of heat would leave a poor thermoelectric."]}, "run_times": {"this_property": ["r²SCAN+SOC single point with band energies, 7 runs (20 atoms, 36 k-points): from 17 s (bands at 5 k-points) to 70 s (bands at 48 k-points) on 16 vCPUs (Intel Xeon), summing to 4.8 min.", "Gaussian-process model of a hybrid's correction to the bands, 3 runs: 1 to 4 s each on 4 vCPUs, summing to 7 s.", "HSE06+SOC single point with band energies, 3 runs (20 atoms, 18 k-points, light settings): from 98 s to 1.9 min (both of those: bands at 9 k-points) on 32 vCPUs (Intel Xeon), summing to 5.3 min.", "r²SCAN+SOC single point with band energies, 5 runs (20 atoms, 36 k-points): from 60 s (bands at 97 k-points) to 6.9 min (bands at 96 k-points) on 16 vCPUs (Intel Xeon), summing to 11 min.", "BoltzTraP2, band interpolation and Boltzmann transport, 3 runs (20 atoms, 16 bands): from 27 s (679 irreducible k-points) to 31 s (388 irreducible k-points) on 4 vCPUs (AMD EPYC), summing to 87 s.", "BoltzTraP2, band interpolation and search for valleys (20 atoms, 16 bands, 204 irreducible k-points): 3 s on 4 vCPUs (AMD EPYC).", "Together these used 7.3 vCPU-hours."]}}